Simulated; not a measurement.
{"formula": "Ti3InN", "space_group": "Pm-3m", "property": "orbital make-up of the electronic states", "method": {"name": "r²SCAN, with Löwdin's projections of the states", "program": "our DFT code", "known_error": "In our tests on 61 crystals, our DFT code and VASP agreed within 0.05 eV on a centre and 1 point on a share nine times in ten, but another choice of orbitals often changes a share by 10 to 60% of itself, and typically moves a centre by 0.1 eV, or by 0.3 for an early metal's d and 0.7 for a metal's p."}, "notes": ["Our DFT code projects the states on free atoms' orbitals, made orthogonal by Löwdin's method, and our own script averages over energy, so counts and shares are approximate.", "A shell's centre is the mean energy of the middle 80% of its filled states, over all its element's atoms, and its marks are the means around their 10% and 90% points. Its count includes its share of the bonds, so a formally empty shell has one too.", "What a shell has below the lowest energy that is counted, as in the 2s bands of N, O and F, is left out, so its count can be short.", "Energies are from the Fermi level, and states are counted down to −12 eV, or −17 for In 5s. A shell may have gaps between its marks, so its centre is a mean and needn't be a level. Weight in a distant band can pull a mark far out, and the centre too.", "Densities of states are of both spins, and are converged to about 5%, except beside narrow peaks and in dips. Those at the Fermi level are averaged over about 0.1 eV, so beside a steep edge they take in its tail.", "The rest of the states lies in shells that aren't named, such as most elements' outer s, or in no orbital, as between the atoms. Most metals' empty p shells aren't projected on, so their neighbours' counts and shares take in part of that weight.", "These states are calculated without spin–orbit coupling, which would split In 5p.", "The remaining notes are on the crystal's structure and ground state.", "A real form can lie above another if it is made at high pressure or temperature. DFT can also misrank two forms, as r²SCAN puts rutile above anatase, and hcp Co above bcc."], "caution": "The crystal's structure or ground state is in some doubt; see the notes after the results.", "structure": {"cell": {"a": 4.194}, "sites": [["Ti", "3c", 0, 0.5, 0.5], ["In", "1a", 0, 0, 0], ["N", "1b", 0.5, 0.5, 0.5]], "relaxed_in": "r²SCAN", "starting_structure": "a calculated one from the Materials Project"}, "values": {"filled_shells": {"Ti 3d": {"electrons_per_atom": 2.8, "centre_eV": -2.08, "lower_mark_eV": -5.8, "upper_mark_eV": -0.3}, "In 5s": {"electrons_per_atom": 1.2, "centre_eV": -6.89, "lower_mark_eV": -8.0, "upper_mark_eV": -4.9}, "In 5p": {"electrons_per_atom": 2.7, "centre_eV": -2.77, "lower_mark_eV": -5.2, "upper_mark_eV": -1.9}, "N 2p": {"electrons_per_atom": 4.2, "centre_eV": -5.44, "lower_mark_eV": -6.8, "upper_mark_eV": -4.2}}, "states_at_the_fermi_level_per_eV_per_atom": 0.43, "mean_states_per_eV_per_atom_in_ranges_from_the_fermi_level": {"−1.5 to 0 eV": 0.52, "−0.3 to 0 eV": 0.49, "0 to 0.3 eV": 0.99, "0 to 1.5 eV": 0.96}, "shares_at_the_fermi_level_percent": {"Ti 3d": 91, "In 5p": 2, "N 2p": 2, "the rest": 5}, "states_at_the_fermi_level_per_eV_per_atom_of_its_element": {"Ti 3d": 0.65, "In 5s": 0.002, "In 5p": 0.044, "N 2p": 0.038}}, "ground_state": {"method": "r²SCAN", "program": "our DFT code", "energy_above_hull_meV_per_atom": 28, "magnetic_order": "antiferromagnetic"}, "notes_on_the_results": {"notes": ["Within 1.5 eV of the Fermi level the density of states, per eV and atom and averaged over about 0.1 eV, is highest (1.31) at +0.30 eV. Within 1.5 eV of the Fermi level it is lowest (0.20) at the lower end of that range.", "The remaining notes are on the crystal's structure and ground state.", "The crystal lies 28 meV per atom above another structure of this formula, one from OQMD in space group Cmcm.", "DFT often gives a metal weak moments that the real one lacks, so this one's may not be real.", "In its magnetic order, a distortion strains the crystal by up to 2.8% and shifts atoms by up to 0.02 Å, which is averaged out in the structure that is given."]}, "run_times": {"this_property": ["Our DFT code, r²SCAN single point with density of states (10 atoms, 320 k-points, 2,048-point k-mesh for the density of states, spin-polarised): 22 s on 16 vCPUs (AMD EPYC)."]}}